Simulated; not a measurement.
{"formula": "Ba8NiPdAu2", "space_group": "P2/m", "property": "surface energy and work function", "of": {"face": "(0 0 1)", "terminations": ["half a plane of Ba, with 2 Ba at 0.87 Å and NiPd at 2.30 Å beneath it as cut", "half a plane of Ba, with 2 Au at 1.54 Å beneath it as cut"]}, "method": {"name": "r²SCAN on a slab", "program": "dft", "known_error": "In our r²SCAN tests, work functions were 0.2 eV too low on average and up to 0.7 (37 faces of 16 crystals), and five elements' mean surface energies within 21% of measurement; compounds' are untested."}, "notes": ["The slab has no spin, so any moment that Ni would take up at the face is left out.", "The surface stress is rough: in our test on one face of a metal, it went from 0.8 to 1.9 N/m with the mesh and the thickness.", "The cut leaves half of one plane on each side, and a face that ends in a whole plane can have very different values.", "The cut breaks 5.5 Ba–Au (3.26 to 3.32 Å), 0.7 Ba–Ni (3.12 Å) and 0.7 Ba–Pd (3.18 Å) bonds per nm², for the two new faces together.", "The slab's two sides differ, so its energy and stress are their means, and any pair of numbers is in the order of the terminations.", "The slab is bare and stoichiometric. A learned potential (PET-OMat) chose its cut and starting positions, from which r²SCAN relaxed it, with its middle held. A reconstruction may have been missed, and no other thickness was tried.", "The values leave out spin–orbit coupling."], "structure": {"cell": {"a": 7.611, "b": 9.502, "c": 7.669, "beta": 90.23}, "sites": [["Ba", "2m", 0.2818, 0, 0.2973], ["Ba", "2n", 0.2866, 0.5, 0.3021], ["Ba", "4o", 0.2007, 0.245, 0.8137], ["Ni", "1a", 0, 0, 0], ["Pd", "1b", 0, 0.5, 0], ["Au", "2l", 0.5, 0.2481, 0.5]], "relaxed_in": "r²SCAN", "starting_structure": "a calculated one from the Alexandria database", "slab": {"atoms": 48, "thickness_A": 15.3, "surface_cell": {"a": 9.5, "b": 15.22, "gamma": 90.0}}}, "values": {"mean_surface_energy_J_per_m2": 0.49, "work_function_eV": [2.26, 2.5], "mean_tensile_surface_stress_averaged_over_directions_N_per_m": 0.2, "outer_atoms_move_out_from_slab_middle_A": [{"Ba": -0.18}, {"Ba": -0.34}]}, "ground_state": {"method": "r²SCAN", "program": "dft", "energy_above_hull_meV_per_atom": 27, "magnetic_order": "none"}, "notes_on_the_results": {"notes": ["Another cut of this face gives 0.5 J/m², as the mean of its two sides.", "Another cut of this face gives 0.47 J/m²."]}, "run_times": {"this_property": ["The learned potential PET-OMat, first guess at the structure, which DFT may not use (12 atoms): 9 s on 4 vCPUs (AMD EPYC).", "The learned potential PET-OMat, screening and relaxations of candidate slabs, 3 runs (at most 112 atoms): from 58 s (1 face) to 3.0 min (14 faces) on 16 vCPUs, summing to 5.4 min.", "r²SCAN relaxation in a fixed cell, 7 runs (cell with vacuum): from 66 s (24 atoms, 25 k-points, 4 steps) to 2.9 min (48 atoms, 12 k-points, 7 steps) on 16 vCPUs (AMD EPYC), summing to 11 min.", "r²SCAN single point, 12 runs: from 38 s (12 atoms, 432 k-points) to 3.5 min (48 atoms, 24 k-points, cell with vacuum) on 16 vCPUs, summing to 18 min.", "Together these used 9.1 vCPU-hours.", "These runs were for 7 cuts of its faces together."]}}